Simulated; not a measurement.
{"formula": "Tl2MgCoF6", "space_group": "Fm-3m", "property": "altermagnetism and spin splitting", "method": {"name": "r²SCAN+U (U = 2.3 eV on Co)", "program": "dft", "known_error": "Its classing of a given order agreed with a second analysis for all 137 antiferromagnets in our tests, so it is as sure as the calculated order and structure."}, "notes": ["These values belong to the calculated collinear order, which may well not be the real one, and another order would have others.", "The values leave out spin–orbit coupling.", "The remaining notes are on the crystal's structure and ground state.", "In our tests on five chlorides and bromides, the gap in r²SCAN with a U was up to 1.5 eV too narrow. We have tested no fluoride, whose gap may be several eV too narrow.", "r²SCAN+U can choose the wrong magnetic order, or give one to a crystal that really has none.", "With a U, an order of the d orbitals can distort a crystal far more than it really does."], "values": {"is_altermagnet": false, "largest_spin_moment_within_a_sphere_μB": 2.68}, "structure": {"cell": {"a": 8.216}, "sites": [["Tl", "8c", 0.25, 0.25, 0.25], ["Mg", "4a", 0, 0, 0], ["Co", "4b", 0.5, 0.5, 0.5], ["F", "24e", 0.2467, 0, 0]], "relaxed_in": "r²SCAN+U (U = 2.3 eV on Co)", "starting_structure": "a calculated one from the Alexandria database"}, "ground_state": {"method": "r²SCAN+U", "program": "dft", "energy_above_hull_meV_per_atom": 1, "magnetic_order": "antiferromagnetic"}, "notes_on_the_results": {"notes": ["In the calculated order, spins are opposed in 2/3 of the Co–Co pairs at 5.81 Å and in none at 8.22 Å. The real crystal's pattern can be another.", "It isn't an altermagnet, since a translation takes one spin's atoms to the other's, which makes the two spins' bands the same at every k-point. None of the orders that were searched is one.", "The remaining notes are on the crystal's structure and ground state.", "The crystal's relaxation began in space group I4/mmm with 10 atoms in the primitive cell, and ended within 0.03 Å of the higher symmetry of space group Fm-3m."]}}